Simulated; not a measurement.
{"series": "the vacancy at site 180 in a stack of Si₀.₇₅Ge₀.₂₅ on Si(001), and in stacks of the same bonding, by the lattice in the plane", "what_changes": "the lattice in the plane", "about": "These values are gathered from the members' own records, and the series may have further members that aren't given here. A pair of members is compared in the methods that have both. The methods disagree on it if two put it in opposite orders, each by more than any stated margin, and it's otherwise too close to tell if one is within that margin. Signs are counted likewise. A percentage is null where the mean size is within the margin. Agreement between methods doesn't show that they're right.", "quantities": [{"quantity": "the level +2/+1, in eV over the valence edge that each member names", "methods_and_checks": ["Plane-wave PAW DFT, with waves that fade out about a cutoff of 510 eV and end at 561, the one k-point (¼, ¼, ¼) and 0.01 eV of Gaussian smearing. The meta-GGA r²SCAN and the screened hybrid HSE06 each relaxed all the atoms, at a fixed lattice. Each cell is a periodic stack of 200 to 350 atoms or so, and a charge's images are corrected for in a model of layered dielectrics. Each charge has the lowest form that a search found near that site with the charge kept at the defect. Where a level lies outside the stack's gap, one of its charges is only metastable, and may lie several eV over a form that gives its carrier to the bands. A layer's band edges are calculated apart, in the same functional on a k-mesh, and lined up by the potential at its inner atoms. They are the bulk material's, and lack a thin layer's confinement, though a monolayer's are those of the lone sheet. A crystal's have r²SCAN's shift from spin–orbit coupling, which nothing else has, and a glass's lie in the tails of its bands. Against 10 measured levels of dangling bonds at Si and SiC under SiO₂, HSE06 was 0.58 eV off on average (28% of the gap). That failed our check, as it did no better between like cases than predicting no change. On Si its +1/0 levels were on average 0.31 eV too low (28%), and its 0/−1 levels 0.13 eV too high (12%). On SiC those of a C adatom over a second-layer C, which may not be the measured centre, were 2.01 eV too high (62%). Against 46 measured levels of main-group defects in bulk crystals, placed in the middle of such stacks' channels, HSE06 gave a value for 43, and was 0.13 eV off on average (7% of the gap). That missed our marks, but beat predicting no change between like cases. Against 24 measured levels of transition metals placed likewise, HSE06 was 0.18 eV off on average (13% of the gap). That passed our check. Against 7 measured valence offsets of heterojunctions, HSE06 was 0.12 eV off on average (23% of their size). That missed our marks, but beat predicting no change between like cases. HSE06's isotropic hyperfine couplings were a median of 22% from 9 measured ones. That missed our marks, but beat predicting no change between like cases."], "members": [{"member": "silicon's: a vacancy of Si, 7.5 Å into the Si from interface 1, the (001) interface of Si₀.₇₅Ge₀.₂₅ under Si (at Si180, which was bonded to four Si), from the valence edge of Si₀.₇₅Ge₀.₂₅", "HSE06": -0.17, "HISS": -0.1, "TASK": -0.3, "r²SCAN": -0.26}, {"member": "the alloy's: a vacancy of Si, 7.4 Å into the Si from interface 1, the (001) interface of Si₀.₇₅Ge₀.₂₅ under Si (at Si180, which was bonded to four Si), from the valence edge of Si₀.₇₅Ge₀.₂₅", "HSE06": -0.13, "HISS": -0.08, "TASK": -0.29, "r²SCAN": -0.24}], "agreement": {"margin": 0.05, "HISS against HSE06": {"on_each_member's_sign": {"agree": 2, "disagree": 0}, "on_each_pair's_order": {"agree": 0, "disagree": 0, "too_close_to_tell": 1}, "mean_difference": 0.06, "mean_absolute_difference_as_percent_of_the_mean_size": 40.0, "mean_absolute_difference_in_changes_between_members_as_percent_of_their_mean_size": null}, "TASK against HSE06": {"on_each_member's_sign": {"agree": 2, "disagree": 0}, "on_each_pair's_order": {"agree": 0, "disagree": 0, "too_close_to_tell": 1}, "mean_difference": -0.145, "mean_absolute_difference_as_percent_of_the_mean_size": 96.7, "mean_absolute_difference_in_changes_between_members_as_percent_of_their_mean_size": null}, "r²SCAN against HSE06": {"on_each_member's_sign": {"agree": 2, "disagree": 0}, "on_each_pair's_order": {"agree": 0, "disagree": 0, "too_close_to_tell": 1}, "mean_difference": -0.1, "mean_absolute_difference_as_percent_of_the_mean_size": 66.7, "mean_absolute_difference_in_changes_between_members_as_percent_of_their_mean_size": null}}}, {"quantity": "the level +1/0, in eV over the valence edge that each member names", "methods_and_checks": ["Plane-wave PAW DFT, with waves that fade out about a cutoff of 510 eV and end at 561, the one k-point (¼, ¼, ¼) and 0.01 eV of Gaussian smearing. The meta-GGA r²SCAN and the screened hybrid HSE06 each relaxed all the atoms, at a fixed lattice. Each cell is a periodic stack of 200 to 350 atoms or so, and a charge's images are corrected for in a model of layered dielectrics. Each charge has the lowest form that a search found near that site with the charge kept at the defect. Where a level lies outside the stack's gap, one of its charges is only metastable, and may lie several eV over a form that gives its carrier to the bands. A layer's band edges are calculated apart, in the same functional on a k-mesh, and lined up by the potential at its inner atoms. They are the bulk material's, and lack a thin layer's confinement, though a monolayer's are those of the lone sheet. A crystal's have r²SCAN's shift from spin–orbit coupling, which nothing else has, and a glass's lie in the tails of its bands. Against 10 measured levels of dangling bonds at Si and SiC under SiO₂, HSE06 was 0.58 eV off on average (28% of the gap). That failed our check, as it did no better between like cases than predicting no change. On Si its +1/0 levels were on average 0.31 eV too low (28%), and its 0/−1 levels 0.13 eV too high (12%). On SiC those of a C adatom over a second-layer C, which may not be the measured centre, were 2.01 eV too high (62%). Against 46 measured levels of main-group defects in bulk crystals, placed in the middle of such stacks' channels, HSE06 gave a value for 43, and was 0.13 eV off on average (7% of the gap). That missed our marks, but beat predicting no change between like cases. Against 24 measured levels of transition metals placed likewise, HSE06 was 0.18 eV off on average (13% of the gap). That passed our check. Against 7 measured valence offsets of heterojunctions, HSE06 was 0.12 eV off on average (23% of their size). That missed our marks, but beat predicting no change between like cases. HSE06's isotropic hyperfine couplings were a median of 22% from 9 measured ones. That missed our marks, but beat predicting no change between like cases."], "members": [{"member": "silicon's: a vacancy of Si, 7.5 Å into the Si from interface 1, the (001) interface of Si₀.₇₅Ge₀.₂₅ under Si (at Si180, which was bonded to four Si), from the valence edge of Si₀.₇₅Ge₀.₂₅", "HSE06": -0.11, "HISS": 0.19, "TASK": -0.27, "r²SCAN": -0.17}, {"member": "the alloy's: a vacancy of Si, 7.4 Å into the Si from interface 1, the (001) interface of Si₀.₇₅Ge₀.₂₅ under Si (at Si180, which was bonded to four Si), from the valence edge of Si₀.₇₅Ge₀.₂₅", "HSE06": -0.05, "HISS": 0.28, "TASK": -0.23, "r²SCAN": -0.13}], "agreement": {"margin": 0.05, "HISS against HSE06": {"on_each_member's_sign": {"agree": 0, "disagree": 1, "too_close_to_tell": 1}, "on_each_pair's_order": {"agree": 1, "disagree": 0}, "mean_difference": 0.315, "mean_absolute_difference_as_percent_of_the_mean_size": 393.8, "mean_absolute_difference_in_changes_between_members_as_percent_of_their_mean_size": 50.0}, "TASK against HSE06": {"on_each_member's_sign": {"agree": 1, "disagree": 0, "too_close_to_tell": 1}, "on_each_pair's_order": {"agree": 0, "disagree": 0, "too_close_to_tell": 1}, "mean_difference": -0.17, "mean_absolute_difference_as_percent_of_the_mean_size": 212.5, "mean_absolute_difference_in_changes_between_members_as_percent_of_their_mean_size": 33.3}, "r²SCAN against HSE06": {"on_each_member's_sign": {"agree": 1, "disagree": 0, "too_close_to_tell": 1}, "on_each_pair's_order": {"agree": 0, "disagree": 0, "too_close_to_tell": 1}, "mean_difference": -0.07, "mean_absolute_difference_as_percent_of_the_mean_size": 87.5, "mean_absolute_difference_in_changes_between_members_as_percent_of_their_mean_size": 33.3}}}, {"quantity": "the level 0/−1, in eV over the valence edge that each member names", "methods_and_checks": ["Plane-wave PAW DFT, with waves that fade out about a cutoff of 510 eV and end at 561, the one k-point (¼, ¼, ¼) and 0.01 eV of Gaussian smearing. The meta-GGA r²SCAN and the screened hybrid HSE06 each relaxed all the atoms, at a fixed lattice. Each cell is a periodic stack of 200 to 350 atoms or so, and a charge's images are corrected for in a model of layered dielectrics. Each charge has the lowest form that a search found near that site with the charge kept at the defect. Where a level lies outside the stack's gap, one of its charges is only metastable, and may lie several eV over a form that gives its carrier to the bands. A layer's band edges are calculated apart, in the same functional on a k-mesh, and lined up by the potential at its inner atoms. They are the bulk material's, and lack a thin layer's confinement, though a monolayer's are those of the lone sheet. A crystal's have r²SCAN's shift from spin–orbit coupling, which nothing else has, and a glass's lie in the tails of its bands. Against 10 measured levels of dangling bonds at Si and SiC under SiO₂, HSE06 was 0.58 eV off on average (28% of the gap). That failed our check, as it did no better between like cases than predicting no change. On Si its +1/0 levels were on average 0.31 eV too low (28%), and its 0/−1 levels 0.13 eV too high (12%). On SiC those of a C adatom over a second-layer C, which may not be the measured centre, were 2.01 eV too high (62%). Against 46 measured levels of main-group defects in bulk crystals, placed in the middle of such stacks' channels, HSE06 gave a value for 43, and was 0.13 eV off on average (7% of the gap). That missed our marks, but beat predicting no change between like cases. Against 24 measured levels of transition metals placed likewise, HSE06 was 0.18 eV off on average (13% of the gap). That passed our check. Against 7 measured valence offsets of heterojunctions, HSE06 was 0.12 eV off on average (23% of their size). That missed our marks, but beat predicting no change between like cases. HSE06's isotropic hyperfine couplings were a median of 22% from 9 measured ones. That missed our marks, but beat predicting no change between like cases."], "members": [{"member": "silicon's: a vacancy of Si, 7.5 Å into the Si from interface 1, the (001) interface of Si₀.₇₅Ge₀.₂₅ under Si (at Si180, which was bonded to four Si), from the valence edge of Si₀.₇₅Ge₀.₂₅", "HSE06": 0.48, "HISS": 0.62, "TASK": 0.37, "r²SCAN": 0.28}, {"member": "the alloy's: a vacancy of Si, 7.4 Å into the Si from interface 1, the (001) interface of Si₀.₇₅Ge₀.₂₅ under Si (at Si180, which was bonded to four Si), from the valence edge of Si₀.₇₅Ge₀.₂₅", "HSE06": 0.53, "HISS": 0.68, "TASK": 0.44, "r²SCAN": 0.34}], "agreement": {"margin": 0.05, "HISS against HSE06": {"on_each_member's_sign": {"agree": 2, "disagree": 0}, "on_each_pair's_order": {"agree": 0, "disagree": 0, "too_close_to_tell": 1}, "mean_difference": 0.145, "mean_absolute_difference_as_percent_of_the_mean_size": 28.7, "mean_absolute_difference_in_changes_between_members_as_percent_of_their_mean_size": 20.0}, "TASK against HSE06": {"on_each_member's_sign": {"agree": 2, "disagree": 0}, "on_each_pair's_order": {"agree": 0, "disagree": 0, "too_close_to_tell": 1}, "mean_difference": -0.1, "mean_absolute_difference_as_percent_of_the_mean_size": 19.8, "mean_absolute_difference_in_changes_between_members_as_percent_of_their_mean_size": 40.0}, "r²SCAN against HSE06": {"on_each_member's_sign": {"agree": 2, "disagree": 0}, "on_each_pair's_order": {"agree": 0, "disagree": 0, "too_close_to_tell": 1}, "mean_difference": -0.195, "mean_absolute_difference_as_percent_of_the_mean_size": 38.6, "mean_absolute_difference_in_changes_between_members_as_percent_of_their_mean_size": 20.0}}}, {"quantity": "the level −1/−2, in eV over the valence edge that each member names", "methods_and_checks": ["Plane-wave PAW DFT, with waves that fade out about a cutoff of 510 eV and end at 561, the one k-point (¼, ¼, ¼) and 0.01 eV of Gaussian smearing. The meta-GGA r²SCAN and the screened hybrid HSE06 each relaxed all the atoms, at a fixed lattice. Each cell is a periodic stack of 200 to 350 atoms or so, and a charge's images are corrected for in a model of layered dielectrics. Each charge has the lowest form that a search found near that site with the charge kept at the defect. Where a level lies outside the stack's gap, one of its charges is only metastable, and may lie several eV over a form that gives its carrier to the bands. A layer's band edges are calculated apart, in the same functional on a k-mesh, and lined up by the potential at its inner atoms. They are the bulk material's, and lack a thin layer's confinement, though a monolayer's are those of the lone sheet. A crystal's have r²SCAN's shift from spin–orbit coupling, which nothing else has, and a glass's lie in the tails of its bands. Against 10 measured levels of dangling bonds at Si and SiC under SiO₂, HSE06 was 0.58 eV off on average (28% of the gap). That failed our check, as it did no better between like cases than predicting no change. On Si its +1/0 levels were on average 0.31 eV too low (28%), and its 0/−1 levels 0.13 eV too high (12%). On SiC those of a C adatom over a second-layer C, which may not be the measured centre, were 2.01 eV too high (62%). Against 46 measured levels of main-group defects in bulk crystals, placed in the middle of such stacks' channels, HSE06 gave a value for 43, and was 0.13 eV off on average (7% of the gap). That missed our marks, but beat predicting no change between like cases. Against 24 measured levels of transition metals placed likewise, HSE06 was 0.18 eV off on average (13% of the gap). That passed our check. Against 7 measured valence offsets of heterojunctions, HSE06 was 0.12 eV off on average (23% of their size). That missed our marks, but beat predicting no change between like cases. HSE06's isotropic hyperfine couplings were a median of 22% from 9 measured ones. That missed our marks, but beat predicting no change between like cases."], "members": [{"member": "silicon's: a vacancy of Si, 7.5 Å into the Si from interface 1, the (001) interface of Si₀.₇₅Ge₀.₂₅ under Si (at Si180, which was bonded to four Si), from the valence edge of Si₀.₇₅Ge₀.₂₅", "HSE06": 0.62, "HISS": 0.94, "TASK": 0.43, "r²SCAN": 0.41}, {"member": "the alloy's: a vacancy of Si, 7.4 Å into the Si from interface 1, the (001) interface of Si₀.₇₅Ge₀.₂₅ under Si (at Si180, which was bonded to four Si), from the valence edge of Si₀.₇₅Ge₀.₂₅", "HSE06": 0.77, "HISS": 1.11, "TASK": 0.6, "r²SCAN": 0.56}], "agreement": {"margin": 0.05, "HISS against HSE06": {"on_each_member's_sign": {"agree": 2, "disagree": 0}, "on_each_pair's_order": {"agree": 1, "disagree": 0}, "mean_difference": 0.33, "mean_absolute_difference_as_percent_of_the_mean_size": 47.5, "mean_absolute_difference_in_changes_between_members_as_percent_of_their_mean_size": 13.3}, "TASK against HSE06": {"on_each_member's_sign": {"agree": 2, "disagree": 0}, "on_each_pair's_order": {"agree": 1, "disagree": 0}, "mean_difference": -0.18, "mean_absolute_difference_as_percent_of_the_mean_size": 25.9, "mean_absolute_difference_in_changes_between_members_as_percent_of_their_mean_size": 13.3}, "r²SCAN against HSE06": {"on_each_member's_sign": {"agree": 2, "disagree": 0}, "on_each_pair's_order": {"agree": 1, "disagree": 0}, "mean_difference": -0.21, "mean_absolute_difference_as_percent_of_the_mean_size": 30.2, "mean_absolute_difference_in_changes_between_members_as_percent_of_their_mean_size": 0.0}}}, {"quantity": "the formation energy of charge +2, in eV, with atoms exchanged with their elements and the Fermi level at the valence edge that each member names", "methods_and_checks": ["Plane-wave PAW DFT, with waves that fade out about a cutoff of 510 eV and end at 561, the one k-point (¼, ¼, ¼) and 0.01 eV of Gaussian smearing. The meta-GGA r²SCAN and the screened hybrid HSE06 each relaxed all the atoms, at a fixed lattice. Each cell is a periodic stack of 200 to 350 atoms or so, and a charge's images are corrected for in a model of layered dielectrics. Each charge has the lowest form that a search found near that site with the charge kept at the defect. Where a level lies outside the stack's gap, one of its charges is only metastable, and may lie several eV over a form that gives its carrier to the bands. A layer's band edges are calculated apart, in the same functional on a k-mesh, and lined up by the potential at its inner atoms. They are the bulk material's, and lack a thin layer's confinement, though a monolayer's are those of the lone sheet. A crystal's have r²SCAN's shift from spin–orbit coupling, which nothing else has, and a glass's lie in the tails of its bands. Against 10 measured levels of dangling bonds at Si and SiC under SiO₂, HSE06 was 0.58 eV off on average (28% of the gap). That failed our check, as it did no better between like cases than predicting no change. On Si its +1/0 levels were on average 0.31 eV too low (28%), and its 0/−1 levels 0.13 eV too high (12%). On SiC those of a C adatom over a second-layer C, which may not be the measured centre, were 2.01 eV too high (62%). Against 46 measured levels of main-group defects in bulk crystals, placed in the middle of such stacks' channels, HSE06 gave a value for 43, and was 0.13 eV off on average (7% of the gap). That missed our marks, but beat predicting no change between like cases. Against 24 measured levels of transition metals placed likewise, HSE06 was 0.18 eV off on average (13% of the gap). That passed our check. Against 7 measured valence offsets of heterojunctions, HSE06 was 0.12 eV off on average (23% of their size). That missed our marks, but beat predicting no change between like cases. HSE06's isotropic hyperfine couplings were a median of 22% from 9 measured ones. That missed our marks, but beat predicting no change between like cases."], "members": [{"member": "silicon's: a vacancy of Si, 7.5 Å into the Si from interface 1, the (001) interface of Si₀.₇₅Ge₀.₂₅ under Si (at Si180, which was bonded to four Si), from the valence edge of Si₀.₇₅Ge₀.₂₅", "HSE06": 4.49, "HISS": 4.74, "r²SCAN": 4.44}, {"member": "the alloy's: a vacancy of Si, 7.4 Å into the Si from interface 1, the (001) interface of Si₀.₇₅Ge₀.₂₅ under Si (at Si180, which was bonded to four Si), from the valence edge of Si₀.₇₅Ge₀.₂₅", "HSE06": 4.45, "HISS": 4.66, "r²SCAN": 4.41}], "agreement": {"margin": 0.05, "all methods": {"on_each_member's_sign": {"agree": 2, "disagree": 0}, "on_each_pair's_order": {"agree": 0, "disagree": 0, "too_close_to_tell": 1}}, "HISS against HSE06": {"on_each_member's_sign": {"agree": 2, "disagree": 0}, "on_each_pair's_order": {"agree": 0, "disagree": 0, "too_close_to_tell": 1}, "mean_difference": 0.23, "mean_absolute_difference_as_percent_of_the_mean_size": 5.1, "mean_absolute_difference_in_changes_between_members_as_percent_of_their_mean_size": null}, "r²SCAN against HSE06": {"on_each_member's_sign": {"agree": 2, "disagree": 0}, "on_each_pair's_order": {"agree": 0, "disagree": 0, "too_close_to_tell": 1}, "mean_difference": -0.045, "mean_absolute_difference_as_percent_of_the_mean_size": 1.0, "mean_absolute_difference_in_changes_between_members_as_percent_of_their_mean_size": null}}}, {"quantity": "the formation energy of charge +1, in eV, with atoms exchanged with their elements and the Fermi level at the valence edge that each member names", "methods_and_checks": ["Plane-wave PAW DFT, with waves that fade out about a cutoff of 510 eV and end at 561, the one k-point (¼, ¼, ¼) and 0.01 eV of Gaussian smearing. The meta-GGA r²SCAN and the screened hybrid HSE06 each relaxed all the atoms, at a fixed lattice. Each cell is a periodic stack of 200 to 350 atoms or so, and a charge's images are corrected for in a model of layered dielectrics. Each charge has the lowest form that a search found near that site with the charge kept at the defect. Where a level lies outside the stack's gap, one of its charges is only metastable, and may lie several eV over a form that gives its carrier to the bands. A layer's band edges are calculated apart, in the same functional on a k-mesh, and lined up by the potential at its inner atoms. They are the bulk material's, and lack a thin layer's confinement, though a monolayer's are those of the lone sheet. A crystal's have r²SCAN's shift from spin–orbit coupling, which nothing else has, and a glass's lie in the tails of its bands. Against 10 measured levels of dangling bonds at Si and SiC under SiO₂, HSE06 was 0.58 eV off on average (28% of the gap). That failed our check, as it did no better between like cases than predicting no change. On Si its +1/0 levels were on average 0.31 eV too low (28%), and its 0/−1 levels 0.13 eV too high (12%). On SiC those of a C adatom over a second-layer C, which may not be the measured centre, were 2.01 eV too high (62%). Against 46 measured levels of main-group defects in bulk crystals, placed in the middle of such stacks' channels, HSE06 gave a value for 43, and was 0.13 eV off on average (7% of the gap). That missed our marks, but beat predicting no change between like cases. Against 24 measured levels of transition metals placed likewise, HSE06 was 0.18 eV off on average (13% of the gap). That passed our check. Against 7 measured valence offsets of heterojunctions, HSE06 was 0.12 eV off on average (23% of their size). That missed our marks, but beat predicting no change between like cases. HSE06's isotropic hyperfine couplings were a median of 22% from 9 measured ones. That missed our marks, but beat predicting no change between like cases."], "members": [{"member": "silicon's: a vacancy of Si, 7.5 Å into the Si from interface 1, the (001) interface of Si₀.₇₅Ge₀.₂₅ under Si (at Si180, which was bonded to four Si), from the valence edge of Si₀.₇₅Ge₀.₂₅", "HSE06": 4.32, "HISS": 4.65, "r²SCAN": 4.18}, {"member": "the alloy's: a vacancy of Si, 7.4 Å into the Si from interface 1, the (001) interface of Si₀.₇₅Ge₀.₂₅ under Si (at Si180, which was bonded to four Si), from the valence edge of Si₀.₇₅Ge₀.₂₅", "HSE06": 4.32, "HISS": 4.58, "r²SCAN": 4.17}], "agreement": {"margin": 0.05, "all methods": {"on_each_member's_sign": {"agree": 2, "disagree": 0}, "on_each_pair's_order": {"agree": 0, "disagree": 0, "too_close_to_tell": 1}}, "HISS against HSE06": {"on_each_member's_sign": {"agree": 2, "disagree": 0}, "on_each_pair's_order": {"agree": 0, "disagree": 0, "too_close_to_tell": 1}, "mean_difference": 0.295, "mean_absolute_difference_as_percent_of_the_mean_size": 6.8, "mean_absolute_difference_in_changes_between_members_as_percent_of_their_mean_size": null}, "r²SCAN against HSE06": {"on_each_member's_sign": {"agree": 2, "disagree": 0}, "on_each_pair's_order": {"agree": 0, "disagree": 0, "too_close_to_tell": 1}, "mean_difference": -0.145, "mean_absolute_difference_as_percent_of_the_mean_size": 3.4, "mean_absolute_difference_in_changes_between_members_as_percent_of_their_mean_size": null}}}, {"quantity": "the formation energy of charge 0, in eV, with atoms exchanged with their elements", "methods_and_checks": ["Plane-wave PAW DFT, with waves that fade out about a cutoff of 510 eV and end at 561, the one k-point (¼, ¼, ¼) and 0.01 eV of Gaussian smearing. The meta-GGA r²SCAN and the screened hybrid HSE06 each relaxed all the atoms, at a fixed lattice. Each cell is a periodic stack of 200 to 350 atoms or so, and a charge's images are corrected for in a model of layered dielectrics. Each charge has the lowest form that a search found near that site with the charge kept at the defect. Where a level lies outside the stack's gap, one of its charges is only metastable, and may lie several eV over a form that gives its carrier to the bands. A layer's band edges are calculated apart, in the same functional on a k-mesh, and lined up by the potential at its inner atoms. They are the bulk material's, and lack a thin layer's confinement, though a monolayer's are those of the lone sheet. A crystal's have r²SCAN's shift from spin–orbit coupling, which nothing else has, and a glass's lie in the tails of its bands. Against 10 measured levels of dangling bonds at Si and SiC under SiO₂, HSE06 was 0.58 eV off on average (28% of the gap). That failed our check, as it did no better between like cases than predicting no change. On Si its +1/0 levels were on average 0.31 eV too low (28%), and its 0/−1 levels 0.13 eV too high (12%). On SiC those of a C adatom over a second-layer C, which may not be the measured centre, were 2.01 eV too high (62%). Against 46 measured levels of main-group defects in bulk crystals, placed in the middle of such stacks' channels, HSE06 gave a value for 43, and was 0.13 eV off on average (7% of the gap). That missed our marks, but beat predicting no change between like cases. Against 24 measured levels of transition metals placed likewise, HSE06 was 0.18 eV off on average (13% of the gap). That passed our check. Against 7 measured valence offsets of heterojunctions, HSE06 was 0.12 eV off on average (23% of their size). That missed our marks, but beat predicting no change between like cases. HSE06's isotropic hyperfine couplings were a median of 22% from 9 measured ones. That missed our marks, but beat predicting no change between like cases."], "members": [{"member": "silicon's: a vacancy of Si, 7.5 Å into the Si from interface 1, the (001) interface of Si₀.₇₅Ge₀.₂₅ under Si (at Si180, which was bonded to four Si), from the valence edge of Si₀.₇₅Ge₀.₂₅", "HSE06": 4.22, "HISS": 4.84, "r²SCAN": 4.01}, {"member": "the alloy's: a vacancy of Si, 7.4 Å into the Si from interface 1, the (001) interface of Si₀.₇₅Ge₀.₂₅ under Si (at Si180, which was bonded to four Si), from the valence edge of Si₀.₇₅Ge₀.₂₅", "HSE06": 4.26, "HISS": 4.86, "r²SCAN": 4.05}], "agreement": {"margin": 0.05, "all methods": {"on_each_member's_sign": {"agree": 2, "disagree": 0}, "on_each_pair's_order": {"agree": 0, "disagree": 0, "too_close_to_tell": 1}}, "HISS against HSE06": {"on_each_member's_sign": {"agree": 2, "disagree": 0}, "on_each_pair's_order": {"agree": 0, "disagree": 0, "too_close_to_tell": 1}, "mean_difference": 0.61, "mean_absolute_difference_as_percent_of_the_mean_size": 14.4, "mean_absolute_difference_in_changes_between_members_as_percent_of_their_mean_size": null}, "r²SCAN against HSE06": {"on_each_member's_sign": {"agree": 2, "disagree": 0}, "on_each_pair's_order": {"agree": 0, "disagree": 0, "too_close_to_tell": 1}, "mean_difference": -0.21, "mean_absolute_difference_as_percent_of_the_mean_size": 5.0, "mean_absolute_difference_in_changes_between_members_as_percent_of_their_mean_size": null}}}, {"quantity": "the formation energy of charge −1, in eV, with atoms exchanged with their elements and the Fermi level at the valence edge that each member names", "methods_and_checks": ["Plane-wave PAW DFT, with waves that fade out about a cutoff of 510 eV and end at 561, the one k-point (¼, ¼, ¼) and 0.01 eV of Gaussian smearing. The meta-GGA r²SCAN and the screened hybrid HSE06 each relaxed all the atoms, at a fixed lattice. Each cell is a periodic stack of 200 to 350 atoms or so, and a charge's images are corrected for in a model of layered dielectrics. Each charge has the lowest form that a search found near that site with the charge kept at the defect. Where a level lies outside the stack's gap, one of its charges is only metastable, and may lie several eV over a form that gives its carrier to the bands. A layer's band edges are calculated apart, in the same functional on a k-mesh, and lined up by the potential at its inner atoms. They are the bulk material's, and lack a thin layer's confinement, though a monolayer's are those of the lone sheet. A crystal's have r²SCAN's shift from spin–orbit coupling, which nothing else has, and a glass's lie in the tails of its bands. Against 10 measured levels of dangling bonds at Si and SiC under SiO₂, HSE06 was 0.58 eV off on average (28% of the gap). That failed our check, as it did no better between like cases than predicting no change. On Si its +1/0 levels were on average 0.31 eV too low (28%), and its 0/−1 levels 0.13 eV too high (12%). On SiC those of a C adatom over a second-layer C, which may not be the measured centre, were 2.01 eV too high (62%). Against 46 measured levels of main-group defects in bulk crystals, placed in the middle of such stacks' channels, HSE06 gave a value for 43, and was 0.13 eV off on average (7% of the gap). That missed our marks, but beat predicting no change between like cases. Against 24 measured levels of transition metals placed likewise, HSE06 was 0.18 eV off on average (13% of the gap). That passed our check. Against 7 measured valence offsets of heterojunctions, HSE06 was 0.12 eV off on average (23% of their size). That missed our marks, but beat predicting no change between like cases. HSE06's isotropic hyperfine couplings were a median of 22% from 9 measured ones. That missed our marks, but beat predicting no change between like cases."], "members": [{"member": "silicon's: a vacancy of Si, 7.5 Å into the Si from interface 1, the (001) interface of Si₀.₇₅Ge₀.₂₅ under Si (at Si180, which was bonded to four Si), from the valence edge of Si₀.₇₅Ge₀.₂₅", "HSE06": 4.69, "HISS": 5.45, "r²SCAN": 4.28}, {"member": "the alloy's: a vacancy of Si, 7.4 Å into the Si from interface 1, the (001) interface of Si₀.₇₅Ge₀.₂₅ under Si (at Si180, which was bonded to four Si), from the valence edge of Si₀.₇₅Ge₀.₂₅", "HSE06": 4.79, "HISS": 5.54, "r²SCAN": 4.38}], "agreement": {"margin": 0.05, "all methods": {"on_each_member's_sign": {"agree": 2, "disagree": 0}, "on_each_pair's_order": {"agree": 1, "disagree": 0}}, "HISS against HSE06": {"on_each_member's_sign": {"agree": 2, "disagree": 0}, "on_each_pair's_order": {"agree": 1, "disagree": 0}, "mean_difference": 0.755, "mean_absolute_difference_as_percent_of_the_mean_size": 15.9, "mean_absolute_difference_in_changes_between_members_as_percent_of_their_mean_size": 10.0}, "r²SCAN against HSE06": {"on_each_member's_sign": {"agree": 2, "disagree": 0}, "on_each_pair's_order": {"agree": 1, "disagree": 0}, "mean_difference": -0.41, "mean_absolute_difference_as_percent_of_the_mean_size": 8.6, "mean_absolute_difference_in_changes_between_members_as_percent_of_their_mean_size": 0.0}}}, {"quantity": "the formation energy of charge −2, in eV, with atoms exchanged with their elements and the Fermi level at the valence edge that each member names", "methods_and_checks": ["Plane-wave PAW DFT, with waves that fade out about a cutoff of 510 eV and end at 561, the one k-point (¼, ¼, ¼) and 0.01 eV of Gaussian smearing. The meta-GGA r²SCAN and the screened hybrid HSE06 each relaxed all the atoms, at a fixed lattice. Each cell is a periodic stack of 200 to 350 atoms or so, and a charge's images are corrected for in a model of layered dielectrics. Each charge has the lowest form that a search found near that site with the charge kept at the defect. Where a level lies outside the stack's gap, one of its charges is only metastable, and may lie several eV over a form that gives its carrier to the bands. A layer's band edges are calculated apart, in the same functional on a k-mesh, and lined up by the potential at its inner atoms. They are the bulk material's, and lack a thin layer's confinement, though a monolayer's are those of the lone sheet. A crystal's have r²SCAN's shift from spin–orbit coupling, which nothing else has, and a glass's lie in the tails of its bands. Against 10 measured levels of dangling bonds at Si and SiC under SiO₂, HSE06 was 0.58 eV off on average (28% of the gap). That failed our check, as it did no better between like cases than predicting no change. On Si its +1/0 levels were on average 0.31 eV too low (28%), and its 0/−1 levels 0.13 eV too high (12%). On SiC those of a C adatom over a second-layer C, which may not be the measured centre, were 2.01 eV too high (62%). Against 46 measured levels of main-group defects in bulk crystals, placed in the middle of such stacks' channels, HSE06 gave a value for 43, and was 0.13 eV off on average (7% of the gap). That missed our marks, but beat predicting no change between like cases. Against 24 measured levels of transition metals placed likewise, HSE06 was 0.18 eV off on average (13% of the gap). That passed our check. Against 7 measured valence offsets of heterojunctions, HSE06 was 0.12 eV off on average (23% of their size). That missed our marks, but beat predicting no change between like cases. HSE06's isotropic hyperfine couplings were a median of 22% from 9 measured ones. That missed our marks, but beat predicting no change between like cases."], "members": [{"member": "silicon's: a vacancy of Si, 7.5 Å into the Si from interface 1, the (001) interface of Si₀.₇₅Ge₀.₂₅ under Si (at Si180, which was bonded to four Si), from the valence edge of Si₀.₇₅Ge₀.₂₅", "HSE06": 5.31, "HISS": 6.39, "r²SCAN": 4.69}, {"member": "the alloy's: a vacancy of Si, 7.4 Å into the Si from interface 1, the (001) interface of Si₀.₇₅Ge₀.₂₅ under Si (at Si180, which was bonded to four Si), from the valence edge of Si₀.₇₅Ge₀.₂₅", "HSE06": 5.56, "HISS": 6.64, "r²SCAN": 4.95}], "agreement": {"margin": 0.05, "all methods": {"on_each_member's_sign": {"agree": 2, "disagree": 0}, "on_each_pair's_order": {"agree": 1, "disagree": 0}}, "HISS against HSE06": {"on_each_member's_sign": {"agree": 2, "disagree": 0}, "on_each_pair's_order": {"agree": 1, "disagree": 0}, "mean_difference": 1.08, "mean_absolute_difference_as_percent_of_the_mean_size": 19.9, "mean_absolute_difference_in_changes_between_members_as_percent_of_their_mean_size": 0.0}, "r²SCAN against HSE06": {"on_each_member's_sign": {"agree": 2, "disagree": 0}, "on_each_pair's_order": {"agree": 1, "disagree": 0}, "mean_difference": -0.615, "mean_absolute_difference_as_percent_of_the_mean_size": 11.3, "mean_absolute_difference_in_changes_between_members_as_percent_of_their_mean_size": 4.0}}}]}